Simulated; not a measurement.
{"material": "amorphous Hf₀.₇Ca₀.₃O₁.₇ on 4H-SiC", "family": "amorphous insulators on GaN and silicon carbide", "design": {"channel": "4H-SiC", "host": "Hf", "guest": "Ca", "share": 0.3, "nitrogen": 0}, "what": "one cell of amorphous Hf₀.₇Ca₀.₃O₁.₇", "formula": "Ca11Hf26O63", "method": "Quenched from the melt with the learned potential PET-MAD, which also gave the vibrations, and relaxed with its cell in r²SCAN (our DFT code). The gap with vibrations is from one snapshot, so its difference from the gap at rest is noisy. A gap is at Γ. It passes over one filled level for every 20 anions, and up to as many empty ones that are spread over fewer than ten atoms. The optical permittivity is from r²SCAN in VASP.", "check_against_measurements": {"summary": "Barriers for holes were compared with 18 photoemission values from three groups, mostly of simple oxides on GaN. A change of insulator within one group's values was 0.63 eV off, against 1.03 eV for predicting no change, but among the metal oxides alone it was hardly better than predicting no change. Barriers for electrons failed the same check (1.6 eV off, no better than no change), and oxynitrides, the interface's own dipole and the other properties are unchecked.", "properties": {"barrier for holes": {"bar": "missed, with an error in a change of 0.63 eV, where 0.5 was allowed and predicting no change gives 1.03", "least_change_taken_as_resolved": "0.65 eV"}}, "failed": {"barrier for electrons": "an error in a change of 1.63 eV, against a bar of 0.50 and 1.60 for predicting no change"}}, "known_limit": "Against 12 measured cases on GaN and SiC, ten of this method's conduction edges were within about 0.8 eV, as often high as low. MgO's was about 3 eV too low, and that of an oxide of Al and Ti 1.5 eV too high. So a change in the barrier for electrons between insulators was no better than predicting none.", "caveats": ["By our own rule, a cell is partly crystallised if its cations' strongest Bragg peak is over half a perfect crystal's. Glassy ones have 0.15 to 0.4 of it, and some lie between.", "The hybrid's gaps of these glasses can miss those of real films by about 2 eV either way. Silica's is 9.9 eV against a measured 8.9 (Afanas'ev and Stesmans, 2000), and MgO's barriers on GaN are 2.3 eV for holes and 0.1 for electrons, against a measured 1.2 and 2.8 (Supardan and colleagues, 2019)."], "quench_ps": 14.1, "partly_crystallised": false, "density_g_cm3": 7.411, "optical_permittivity_zz": 3.78, "gap_ev": {"r2scan": 4.71, "hse06": 5.739, "dielectric_dependent_pbe0": 6.623, "dielectric_dependent_pbe0_with_vibrations": 6.48}, "cations": {"Ca": {"anions_around": 6.182, "median_bond_angstrom": 2.415}, "Hf": {"anions_around": 6.308, "median_bond_angstrom": 2.1}}, "largest_force_left_ev_angstrom": 0.05, "structure_from_learned_potential": {"lattice_angstrom": [[11.101, 0.0, 0.0], [0.0, 11.101, 0.0], [0.0, 0.0, 11.101]], "sites_fractional": [["Ca", 0.0672, 0.0827, 0.6171], ["O", 0.5691, 0.9154, 0.102], ["O", 0.2324, 0.8838, 0.0311], ["Hf", 0.5601, 0.1904, 0.5571], ["Ca", 0.9477, 0.2651, 0.162], ["Hf", 0.5583, 0.4713, 0.4057], ["Hf", 0.3893, 0.9398, 0.1062], ["Hf", 0.5941, 0.9191, 0.8992], ["O", 0.4804, 0.3243, 0.7642], ["O", 0.2427, 0.1049, 0.4685], ["O", 0.0774, 0.8294, 0.824], ["Hf", 0.7876, 0.9144, 0.6343], ["O", 0.0856, 0.3914, 0.4682], ["O", 0.5041, 0.1023, 0.3845], ["O", 0.4171, 0.791, 0.5806], ["Hf", 0.6118, 0.4364, 0.0321], ["Hf", 0.3775, 0.6721, 0.963], ["O", 0.8926, 0.4087, 0.3145], ["Ca", 0.3159, 0.4018, 0.1093], ["Hf", 0.1232, 0.2598, 0.8488], ["O", 0.6765, 0.7688, 0.5434], ["O", 0.4698, 0.5579, 0.7047], ["O", 0.91, 0.0586, 0.0955], ["O", 0.0074, 0.3336, 0.9698], ["Hf", 0.0461, 0.7804, 0.4456], ["Ca", 0.7556, 0.6688, 0.9099], ["O", 0.4496, 0.0788, 0.6334], ["O", 0.2253, 0.2956, 0.6931], ["Hf", 0.7918, 0.6292, 0.5211], ["Ca", 0.585, 0.74, 0.2259], ["Ca", 0.8386, 0.3153, 0.488], ["O", 0.6509, 0.2719, 0.3887], ["Hf", 0.8049, 0.5326, 0.2122], ["O", 0.2202, 0.8302, 0.4725], ["Ca", 0.2012, 0.752, 0.1922], ["Ca", 0.9409, 0.9538, 0.8988], ["O", 0.908, 0.7778, 0.5726], ["Hf", 0.3404, 0.9637, 0.5439], ["O", 0.9517, 0.6088, 0.8931], ["O", 0.9314, 0.6317, 0.3914], ["Hf", 0.5118, 0.2394, 0.238], ["O", 0.7681, 0.3875, 0.1121], ["O", 0.7571, 0.8685, 0.9819], ["O", 0.6246, 0.9025, 0.7247], ["O", 0.6567, 0.1411, 0.1871], ["Hf", 0.2929, 0.661, 0.5174], ["Hf", 0.5549, 0.7277, 0.6866], ["O", 0.9901, 0.9613, 0.462], ["O", 0.0981, 0.1192, 0.2399], ["O", 0.2668, 0.4974, 0.6061], ["O", 0.3133, 0.9336, 0.2709], ["O", 0.695, 0.2714, 0.6549], ["Hf", 0.233, 0.9125, 0.8492], ["O", 0.8429, 0.806, 0.7777], ["O", 0.1452, 0.4793, 0.8197], ["Hf", 0.7382, 0.0111, 0.093], ["Hf", 0.9859, 0.7023, 0.7386], ["O", 0.4178, 0.9772, 0.9136], ["O", 0.7753, 0.9419, 0.2683], ["O", 0.8714, 0.1526, 0.3523], ["O", 0.8823, 0.0434, 0.7184], ["O", 0.2814, 0.3108, 0.9239], ["O", 0.6958, 0.4712, 0.5325], ["O", 0.9939, 0.2911, 0.7055], ["O", 0.2317, 0.9722, 0.6767], ["O", 0.1143, 0.6651, 0.6044], ["Hf", 0.0808, 0.4509, 0.6433], ["O", 0.4795, 0.3534, 0.5252], ["Ca", 0.809, 0.225, 0.8109], ["Ca", 0.4483, 0.1829, 0.9058], ["O", 0.1194, 0.4135, 0.1763], ["Hf", 0.9659, 0.0012, 0.2825], ["O", 0.5334, 0.428, 0.2325], ["Hf", 0.3364, 0.4305, 0.7726], ["O", 0.1198, 0.0823, 0.8619], ["O", 0.9627, 0.5832, 0.1457], ["O", 0.3865, 0.1176, 0.1408], ["Hf", 0.06, 0.5114, 0.9996], ["O", 0.4404, 0.5054, 0.9529], ["O", 0.1782, 0.6292, 0.3646], ["Hf", 0.6183, 0.4392, 0.7059], ["O", 0.0359, 0.8363, 0.2693], ["O", 0.4332, 0.5952, 0.4183], ["O", 0.6967, 0.6121, 0.7107], ["O", 0.6991, 0.0514, 0.5339], ["O", 0.6701, 0.0869, 0.9297], ["O", 0.3128, 0.7524, 0.8206], ["O", 0.5108, 0.2925, 0.059], ["Ca", 0.2827, 0.3144, 0.4949], ["O", 0.5485, 0.7386, 0.8804], ["O", 0.6932, 0.6005, 0.3467], ["Hf", 0.0558, 0.497, 0.3224], ["O", 0.6734, 0.6051, 0.0948], ["O", 0.336, 0.2814, 0.2946], ["O", 0.22, 0.5964, 0.0351], ["Hf", 0.7049, 0.0864, 0.3581], ["O", 0.4086, 0.7439, 0.1254], ["O", 0.92, 0.5378, 0.636], ["Hf", 0.2655, 0.1083, 0.2895], ["O", 0.6921, 0.421, 0.8713]]}, "structure_after_r2scan": {"lattice_angstrom": [[11.166, -0.053, -0.08], [-0.053, 11.111, 0.143], [-0.08, 0.143, 11.001]], "sites_fractional": [["Ca", 0.0679, 0.0847, 0.6204], ["O", 0.5666, 0.9143, 0.1036], ["O", 0.2275, 0.8889, 0.0321], ["Hf", 0.5631, 0.1862, 0.5573], ["Ca", 0.9428, 0.268, 0.165], ["Hf", 0.558, 0.471, 0.4052], ["Hf", 0.3869, 0.9398, 0.1074], ["Hf", 0.5909, 0.9173, 0.8974], ["O", 0.4772, 0.3262, 0.7668], ["O", 0.2439, 0.106, 0.4633], ["O", 0.0789, 0.827, 0.8214], ["Hf", 0.792, 0.9127, 0.635], ["O", 0.0896, 0.3907, 0.4675], ["O", 0.5092, 0.0996, 0.3864], ["O", 0.4191, 0.7922, 0.5772], ["Hf", 0.6115, 0.4414, 0.0366], ["Hf", 0.3778, 0.6725, 0.9636], ["O", 0.8935, 0.4118, 0.3175], ["Ca", 0.3156, 0.4026, 0.11], ["Hf", 0.1231, 0.2574, 0.8503], ["O", 0.6783, 0.7711, 0.5379], ["O", 0.4721, 0.5591, 0.7036], ["O", 0.9052, 0.0605, 0.0924], ["O", 0.0061, 0.3301, 0.969], ["Hf", 0.0463, 0.78, 0.4459], ["Ca", 0.7556, 0.6685, 0.9083], ["O", 0.4517, 0.0748, 0.6338], ["O", 0.2231, 0.2969, 0.6953], ["Hf", 0.7918, 0.6294, 0.5203], ["Ca", 0.582, 0.7394, 0.2292], ["Ca", 0.8385, 0.3166, 0.4923], ["O", 0.6522, 0.2729, 0.3871], ["Hf", 0.8088, 0.54, 0.214], ["O", 0.2191, 0.8296, 0.4746], ["Ca", 0.1927, 0.7505, 0.1848], ["Ca", 0.9433, 0.9458, 0.9032], ["O", 0.9089, 0.7751, 0.5731], ["Hf", 0.3403, 0.964, 0.5394], ["O", 0.9498, 0.6058, 0.895], ["O", 0.9315, 0.6329, 0.3889], ["Hf", 0.5126, 0.2392, 0.2388], ["O", 0.7675, 0.3943, 0.1175], ["O", 0.7532, 0.8695, 0.9817], ["O", 0.6311, 0.8989, 0.7245], ["O", 0.6544, 0.1398, 0.1863], ["Hf", 0.2948, 0.6611, 0.5159], ["Hf", 0.5581, 0.7276, 0.6819], ["O", 0.991, 0.9602, 0.4634], ["O", 0.095, 0.1204, 0.2348], ["O", 0.2692, 0.4977, 0.6061], ["O", 0.3134, 0.9361, 0.2736], ["O", 0.6927, 0.271, 0.6615], ["Hf", 0.2331, 0.9133, 0.8469], ["O", 0.8474, 0.803, 0.7801], ["O", 0.1437, 0.4791, 0.8201], ["Hf", 0.734, 0.0122, 0.0911], ["Hf", 0.9878, 0.699, 0.7393], ["O", 0.4154, 0.9748, 0.9124], ["O", 0.776, 0.9435, 0.2709], ["O", 0.8727, 0.1549, 0.3514], ["O", 0.8836, 0.0405, 0.7229], ["O", 0.2801, 0.3095, 0.9277], ["O", 0.6946, 0.4707, 0.534], ["O", 0.9934, 0.2886, 0.7046], ["O", 0.2328, 0.9733, 0.6727], ["O", 0.1146, 0.6603, 0.604], ["Hf", 0.0826, 0.4514, 0.6417], ["O", 0.4807, 0.349, 0.523], ["Ca", 0.8144, 0.2206, 0.8131], ["Ca", 0.4495, 0.1823, 0.9111], ["O", 0.118, 0.4123, 0.1766], ["Hf", 0.9637, 0.0024, 0.2822], ["O", 0.5287, 0.4308, 0.2309], ["Hf", 0.3376, 0.4322, 0.7762], ["O", 0.12, 0.0798, 0.8574], ["O", 0.9683, 0.5852, 0.1459], ["O", 0.3864, 0.1181, 0.1371], ["Hf", 0.0612, 0.5071, 0.9982], ["O", 0.4363, 0.5058, 0.9526], ["O", 0.179, 0.6301, 0.3638], ["Hf", 0.6176, 0.4385, 0.7079], ["O", 0.0356, 0.8403, 0.268], ["O", 0.4364, 0.5961, 0.4194], ["O", 0.699, 0.6128, 0.7072], ["O", 0.7046, 0.0543, 0.5374], ["O", 0.6629, 0.0876, 0.9276], ["O", 0.3096, 0.7529, 0.8205], ["O", 0.5136, 0.2946, 0.0595], ["Ca", 0.2835, 0.3123, 0.4957], ["O", 0.5461, 0.737, 0.8781], ["O", 0.6946, 0.6011, 0.3466], ["Hf", 0.0566, 0.4981, 0.3205], ["O", 0.6732, 0.6101, 0.0969], ["O", 0.3378, 0.2795, 0.2928], ["O", 0.22, 0.595, 0.0339], ["Hf", 0.7075, 0.0867, 0.3584], ["O", 0.4043, 0.7445, 0.1266], ["O", 0.9205, 0.5333, 0.6335], ["Hf", 0.262, 0.1099, 0.283], ["O", 0.6892, 0.4289, 0.8755]]}, "run_times": ["r²SCAN and HSE06 on the channel's crystal in our DFT code (8 atoms): 8 s on 16 vCPUs (Intel Xeon).", "melt, quench and vibrations of the glass with PET-MAD, 6 runs (100 atoms): 1,491 to 6,026 s each on 4 vCPUs (AMD EPYC).", "r²SCAN relaxation of the glass in our DFT code, 6 runs (100 atoms): 121 to 696 s each on 16 vCPUs (AMD EPYC).", "levels of the glass in our DFT code, once with HSE06 and twice with dielectric-dependent PBE0, 6 runs (100 atoms): 595 to 1,280 s each on 16 vCPUs (AMD EPYC, Intel Xeon).", "melt and quench of the insulator on the channel with PET-MAD, 10 runs (277 atoms): 657 to 1,411 s each on 16 vCPUs (AMD EPYC, Intel Xeon).", "r²SCAN relaxation of the stack in our DFT code, 10 runs (373 atoms): 231 to 548 s each on 16 vCPUs (AMD EPYC, Intel Xeon)."]}